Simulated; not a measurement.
{"material": "TaNi₂ on Si(110)", "family": "metallic compounds on silicon and germanium", "design": {"semiconductor": "Si", "face": "(110)", "contact": "TaNi2"}, "name": "TaNi₂ on Si(110)", "semiconductor": "Si", "semiconductor_face": "(110)", "contact": "TaNi2", "contact_structure": "relaxed from COD 1522278", "contact_space_group": "I4/mmm", "spin": "none, so any magnetic order is left out", "terminating_element": null, "segregated_element": null, "method": "Periodic cells of alternating semiconductor and contact, each with two interfaces and its own orientation of the contact, which takes the strain. The learned potential PET-MAD chose each cell's endings and arrangement. Our DFT code then relaxed all but the semiconductor's middle in r²SCAN (PAW, 480 eV). A barrier joins r²SCAN's Fermi level to the bulk's HSE06 band edges through the electrostatic potential in that middle, with spin–orbit coupling in the valence edge. It and the interface energy are means of the cell's two interfaces. The interface energy is against the bulk semiconductor and the strained contact, whose strain energy is the learned potential's, at the chemical potentials given, which are in the middle of any range that is left free, and against the pure element for any added atoms. That with no reservoir has each cell at the potentials that favour it least, of those that the two crystals allow. A relaxation has settled once its forces are under 0.12 eV/Å and the next step promises under 0.03 eV, or once they are under 0.35 eV/Å and two steps have gained under 0.03 eV.", "check_against_measurements": {"summary": "This method failed its comparison with measurements on such contacts. Against published barriers of 12 compound contacts on Si and Ge, half of them sputtered nitrides and most with one reading, it was 0.30 eV off (root mean square). The difference between two contacts was 0.36 eV off, which is worse than the 0.26 eV of predicting none, and had the right sign in only 7 of 18 pairs that differ by 0.2 eV or more. Three of the nitrides, including the worst miss, had an amorphous layer at the interface, which the calculation lacks, but it fails without them too. SiGe and interface energies are unchecked. So these values are this method's, and aren't known to be a real contact's.", "properties": {}}, "notes": ["every interface is clean and at 0 K; the search lets the outer 3 to 4 Å of each crystal mix, which for a reactive metal can take up most or all of the contact, as that may be only 11 Å thick", "the search is short and can miss the lowest arrangement, and the barriers have no image lowering or band bending", "the k-mesh is shifted to leave out the zone's centre, so states at a band's very edge aren't sampled; a negative barrier means that the Fermi level lies in the band, and its size is rough", "VASP supplied the band edges' small steps from the k-mesh to the true extrema, and the spin–orbit shift"], "caution": "Some of these results are doubtful; see the notes after them.", "electron_barrier_eV": 0.46, "hole_barrier_eV": 0.66, "hse06_band_gap_eV": 1.12, "interface_energy_J_per_m2": -0.17, "interface_energy_with_no_reservoir_J_per_m2": 0.2, "values_are": "means over the cells", "cells_without_a_result": 0, "barrier_standard_error_eV": 0.08, "barrier_standard_error_is": "from the 0.14 eV by which such a contact's cells usually scatter", "chemical_potentials_against_the_elements_eV": {"Si": 0.0, "Ta": -0.48, "Ni": -0.24}, "cells": [{"contact_face": "(001)", "contact_strains_percent": [5.9, -0.1], "area_angstrom2": 62.8, "formula": "Ni49Si78Ta18", "electron_barrier_eV": 0.42, "hole_barrier_eV": 0.7, "interface_energy_J_per_m2": -0.36, "depth_of_the_deepest_atom_whose_bonding_differs_from_the_bulks_angstrom": 3.8, "k_mesh": [4, 4, 1], "largest_force_eV_per_angstrom": 0.091, "relaxation_settled": true, "thickest_mixed_layer_angstrom": 2.7, "contact_atoms": 67, "contact_atoms_over_3.6_angstrom_from_the_semiconductors": 30, "structure_from_the_learned_potential": {"lattice_angstrom": [[3.846, 5.44, 0.0], [-7.693, 5.44, 0.0], [1.543, 2.031, 36.895]], "species": ["Ta", "Ta", "Ta", "Ta", "Ta", "Ta", "Ni", "Ni", "Ni", "Ni", "Ni", "Ni", "Si", "Si", "Si", "Si", "Si", "Si", "Ni", "Ni", "Ni", "Ni", "Ni", "Ni", "Si", "Si", "Si", "Si", "Si", "Si", "Si", "Si", "Si", "Si", "Si", "Si", "Si", "Si", "Si", "Si", "Si", "Si", "Si", "Si", "Si", "Si", "Si", "Si", "Si", "Si", "Si", "Si", "Si", "Si", "Si", "Si", "Si", "Si", "Si", "Si", "Si", "Si", "Si", "Si", "Si", "Si", "Si", "Si", "Si", "Si", "Si", "Si", "Si", "Si", "Si", "Si", "Si", "Si", "Si", "Si", "Si", "Si", "Si", "Si", "Ni", "Si", "Si", "Si", "Si", "Si", "Si", "Ni", "Ni", "Ni", "Ni", "Ni", "Ni", "Si", "Si", "Si", "Si", "Si", "Si", "Ni", "Ni", "Ni", "Ni", "Ni", "Ni", "Ta", "Ta", "Ta", "Ta", "Ta", "Ta", "Ni", "Ni", "Ni", "Ni", "Ni", "Ni", "Ni", "Ni", "Ni", "Ni", "Ni", "Ni", "Ta", "Ta", "Ta", "Ta", "Ta", "Ta", "Ni", "Ni", "Ni", "Ni", "Ni", "Ni", "Ni", "Ni", "Ni", "Ni", "Ni", "Ni"], "cartesian_positions_angstrom": [[-2.859, 4.022, -14.827], [-0.754, 6.644, -14.832], [-3.331, 8.568, -14.698], [1.633, 4.932, -14.499], [-0.138, 2.162, -14.506], [-5.287, 5.826, -14.463], [-1.138, 8.631, -13.38], [-5.322, 8.316, -13.316], [-2.684, 6.504, -13.349], [-3.91, 10.579, -13.232], [-2.496, 2.001, -13.295], [-1.044, 4.198, -13.198], [-3.699, 4.785, -12.437], [-6.569, 6.777, -12.265], [0.019, 5.922, -12.316], [-2.237, 7.851, -11.557], [-4.324, 9.211, -11.461], [-1.292, 2.595, -11.502], [-5.858, 4.734, -11.396], [-4.342, 6.842, -11.373], [0.807, 3.411, -11.387], [2.041, 5.676, -11.16], [-1.951, 5.482, -11.022], [-3.779, 3.052, -11.047], [-3.996, 5.073, -9.884], [-6.026, 7.082, -9.839], [0.104, 4.941, -9.839], [-3.786, 10.78, -9.721], [-1.124, 7.058, -9.577], [1.309, 7.148, -9.599], [-3.835, 9.485, -7.751], [-3.859, 4.2, -7.656], [-5.75, 8.116, -7.709], [-1.86, 8.182, -7.65], [0.029, 4.018, -7.682], [-1.964, 2.779, -7.62], [-1.898, 6.805, -5.757], [-5.781, 6.79, -5.772], [-1.925, 1.344, -5.763], [-3.842, 5.5, -5.733], [-0.001, -0.029, -5.801], [0.004, 5.426, -5.783], [-3.846, 4.08, -3.846], [-3.846, 9.519, -3.846], [0.0, 4.08, -3.846], [-1.923, 8.159, -3.846], [1.923, 2.72, -3.846], [-1.923, 2.72, -3.846], [-1.923, 6.8, -1.923], [-5.77, 6.8, -1.923], [-1.923, 1.36, -1.923], [-3.846, 5.44, -1.923], [0.0, 0.0, -1.923], [0.0, 5.44, -1.923], [-3.846, 4.08, 0.0], [-3.846, 9.519, 0.0], [0.0, 4.08, 0.0], [-1.923, 8.159, 0.0], [1.923, 2.72, 0.0], [-1.923, 2.72, 0.0], [-1.923, 6.8, 1.923], [-5.77, 6.8, 1.923], [-1.923, 1.36, 1.923], [-3.846, 5.44, 1.923], [0.0, 0.0, 1.923], [0.0, 5.44, 1.923], [-3.846, 4.08, 3.846], [-3.846, 9.519, 3.846], [0.0, 4.08, 3.846], [-1.923, 8.159, 3.846], [1.923, 2.72, 3.846], [-1.923, 2.72, 3.846], [-1.938, 6.775, 5.761], [-5.78, 6.771, 5.767], [-1.904, 1.386, 5.786], [-3.848, 5.406, 5.8], [-0.015, -0.007, 5.77], [0.016, 5.502, 5.721], [-3.909, 9.479, 7.664], [0.048, 4.175, 7.608], [-2.016, 8.126, 7.662], [1.868, 2.698, 7.669], [-1.813, 2.762, 7.705], [-3.948, 4.038, 7.74], [-2.965, 3.113, 9.638], [-6.226, 7.041, 9.718], [-3.733, 5.264, 9.742], [-3.734, 10.449, 9.776], [0.099, 5.155, 9.759], [-1.078, 1.802, 9.821], [-2.253, 7.172, 9.812], [1.992, 5.418, 11.067], [-1.826, 4.944, 11.068], [0.407, 3.212, 11.1], [-0.38, 6.948, 11.128], [-4.483, 6.791, 11.199], [-3.051, 8.842, 11.3], [-3.119, 3.295, 11.927], [-5.652, 5.084, 11.973], [-5.18, 8.819, 12.065], [-0.648, 1.551, 12.206], [-2.371, 6.878, 12.287], [0.086, 5.099, 12.354], [-6.241, 7.095, 13.169], [-3.578, 5.225, 13.195], [-3.94, 10.421, 13.194], [-1.225, 8.567, 13.198], [-1.186, 3.519, 13.278], [1.178, 6.816, 13.288], [-3.798, 7.868, 14.356], [1.366, 4.2, 14.526], [-1.208, 6.042, 14.571], [-5.702, 5.126, 14.711], [-3.15, 3.323, 14.815], [-0.563, 1.506, 14.829], [-3.468, 5.706, 15.806], [-0.833, 3.81, 15.872], [-5.936, 7.425, 15.815], [-1.656, 8.275, 15.813], [1.032, 6.405, 15.872], [-4.111, 10.032, 15.816], [-5.734, 5.151, 17.174], [-3.138, 3.306, 17.208], [-0.54, 1.482, 17.254], [-3.807, 7.871, 17.142], [-1.216, 6.051, 17.104], [1.387, 4.19, 17.132], [-4.1, 10.099, 18.468], [-1.565, 8.302, 18.412], [1.037, 6.457, 18.447], [-6.015, 7.404, 18.472], [-3.467, 5.605, 18.394], [-0.861, 3.77, 18.444], [-5.722, 5.162, 19.691], [-3.133, 3.324, 19.657], [-0.588, 1.488, 19.805], [-3.813, 7.854, 19.792], [-1.223, 6.035, 19.629], [1.421, 4.193, 19.746], [-4.08, 10.109, 21.073], [-1.585, 8.356, 20.974], [1.027, 6.356, 21.038], [-6.066, 7.435, 21.094], [-3.501, 5.603, 20.953], [-0.752, 3.757, 21.022]]}, "structure_relaxed_in_r2scan": {"lattice_angstrom": [[3.846, 5.44, 0.0], [-7.693, 5.44, 0.0], [1.547, 2.023, 36.883]], "species": ["Ta", "Ta", "Ta", "Ta", "Ta", "Ta", "Ni", "Ni", "Ni", "Ni", "Ni", "Ni", "Si", "Si", "Si", "Si", "Si", "Si", "Ni", "Ni", "Ni", "Ni", "Ni", "Ni", "Si", "Si", "Si", "Si", "Si", "Si", "Si", "Si", "Si", "Si", "Si", "Si", "Si", "Si", "Si", "Si", "Si", "Si", "Si", "Si", "Si", "Si", "Si", "Si", "Si", "Si", "Si", "Si", "Si", "Si", "Si", "Si", "Si", "Si", "Si", "Si", "Si", "Si", "Si", "Si", "Si", "Si", "Si", "Si", "Si", "Si", "Si", "Si", "Si", "Si", "Si", "Si", "Si", "Si", "Si", "Si", "Si", "Si", "Si", "Si", "Ni", "Si", "Si", "Si", "Si", "Si", "Si", "Ni", "Ni", "Ni", "Ni", "Ni", "Ni", "Si", "Si", "Si", "Si", "Si", "Si", "Ni", "Ni", "Ni", "Ni", "Ni", "Ni", "Ta", "Ta", "Ta", "Ta", "Ta", "Ta", "Ni", "Ni", "Ni", "Ni", "Ni", "Ni", "Ni", "Ni", "Ni", "Ni", "Ni", "Ni", "Ta", "Ta", "Ta", "Ta", "Ta", "Ta", "Ni", "Ni", "Ni", "Ni", "Ni", "Ni", "Ni", "Ni", "Ni", "Ni", "Ni", "Ni"], "cartesian_positions_angstrom": [[-2.839, 4.021, -14.817], [-0.751, 6.622, -14.818], [-3.329, 8.589, -14.696], [1.623, 4.951, -14.51], [-0.153, 2.183, -14.499], [-5.29, 5.825, -14.471], [-1.107, 8.626, -13.406], [-5.352, 8.333, -13.342], [-2.71, 6.487, -13.381], [-3.916, 10.613, -13.265], [-2.521, 2.004, -13.334], [-1.073, 4.197, -13.119], [-3.68, 4.766, -12.398], [-6.535, 6.76, -12.277], [0.014, 5.956, -12.27], [-2.292, 7.866, -11.611], [-4.327, 9.224, -11.482], [-1.116, 2.368, -11.627], [-5.881, 4.728, -11.428], [-4.374, 6.846, -11.377], [0.882, 3.347, -11.313], [2.006, 5.6, -11.053], [-1.974, 5.593, -11.016], [-3.936, 3.008, -11.046], [-3.998, 5.067, -9.909], [-6.033, 7.056, -9.787], [0.094, 4.954, -9.842], [-3.766, 10.744, -9.705], [-1.128, 7.045, -9.54], [1.295, 7.214, -9.672], [-3.836, 9.471, -7.734], [-3.862, 4.197, -7.67], [-5.759, 8.113, -7.686], [-1.869, 8.178, -7.624], [0.029, 4.036, -7.682], [-1.959, 2.775, -7.652], [-1.898, 6.798, -5.743], [-5.786, 6.787, -5.758], [-1.926, 1.352, -5.774], [-3.846, 5.492, -5.736], [-0.006, -0.033, -5.8], [0.005, 5.428, -5.776], [-3.846, 4.08, -3.846], [-3.846, 9.519, -3.846], [0.0, 4.08, -3.846], [-1.923, 8.159, -3.846], [1.923, 2.72, -3.846], [-1.923, 2.72, -3.846], [-1.923, 6.8, -1.923], [-5.77, 6.8, -1.923], [-1.923, 1.36, -1.923], [-3.846, 5.44, -1.923], [0.0, 0.0, -1.923], [0.0, 5.44, -1.923], [-3.846, 4.08, 0.0], [-3.846, 9.519, 0.0], [0.0, 4.08, 0.0], [-1.923, 8.159, 0.0], [1.923, 2.72, 0.0], [-1.923, 2.72, 0.0], [-1.923, 6.8, 1.923], [-5.77, 6.8, 1.923], [-1.923, 1.36, 1.923], [-3.846, 5.44, 1.923], [0.0, 0.0, 1.923], [0.0, 5.44, 1.923], [-3.846, 4.08, 3.846], [-3.846, 9.519, 3.846], [0.0, 4.08, 3.846], [-1.923, 8.159, 3.846], [1.923, 2.72, 3.846], [-1.923, 2.72, 3.846], [-1.943, 6.778, 5.75], [-5.775, 6.77, 5.76], [-1.911, 1.393, 5.783], [-3.844, 5.398, 5.808], [-0.02, 0.002, 5.755], [0.01, 5.508, 5.712], [-3.899, 9.482, 7.634], [0.036, 4.195, 7.608], [-2.0, 8.132, 7.644], [1.864, 2.717, 7.643], [-1.816, 2.765, 7.707], [-3.935, 4.031, 7.762], [-2.916, 3.127, 9.682], [-6.221, 7.046, 9.685], [-3.676, 5.271, 9.751], [-3.687, 10.435, 9.747], [0.093, 5.169, 9.78], [-1.031, 1.785, 9.808], [-2.272, 7.186, 9.798], [2.024, 5.403, 11.04], [-1.802, 4.937, 11.129], [0.419, 3.212, 11.086], [-0.387, 6.958, 11.139], [-4.496, 6.789, 11.19], [-3.049, 8.843, 11.297], [-3.109, 3.296, 11.965], [-5.644, 5.081, 11.987], [-5.172, 8.808, 12.087], [-0.655, 1.551, 12.215], [-2.39, 6.892, 12.278], [0.127, 5.087, 12.357], [-6.259, 7.093, 13.178], [-3.588, 5.225, 13.192], [-3.921, 10.424, 13.19], [-1.221, 8.585, 13.191], [-1.166, 3.493, 13.3], [1.179, 6.836, 13.3], [-3.786, 7.865, 14.343], [1.376, 4.188, 14.522], [-1.206, 6.043, 14.526], [-5.693, 5.133, 14.726], [-3.148, 3.338, 14.823], [-0.57, 1.489, 14.855], [-3.446, 5.699, 15.82], [-0.823, 3.805, 15.884], [-5.97, 7.437, 15.842], [-1.648, 8.262, 15.824], [1.017, 6.409, 15.878], [-4.102, 10.031, 15.837], [-5.711, 5.149, 17.171], [-3.12, 3.288, 17.204], [-0.564, 1.485, 17.259], [-3.814, 7.865, 17.131], [-1.204, 6.038, 17.091], [1.378, 4.215, 17.137], [-4.089, 10.097, 18.471], [-1.569, 8.302, 18.405], [1.037, 6.464, 18.45], [-6.02, 7.402, 18.475], [-3.461, 5.607, 18.392], [-0.866, 3.769, 18.444], [-5.689, 5.145, 19.704], [-3.176, 3.345, 19.675], [-0.591, 1.479, 19.813], [-3.816, 7.831, 19.76], [-1.21, 6.041, 19.636], [1.416, 4.208, 19.746], [-4.074, 10.07, 21.054], [-1.636, 8.342, 20.972], [1.038, 6.358, 21.027], [-6.058, 7.445, 21.072], [-3.484, 5.617, 20.95], [-0.754, 3.769, 20.99]]}}, {"contact_face": "(101)", "contact_strains_percent": [6.6, -1.4], "area_angstrom2": 83.7, "formula": "Ni63Si103Ta24", "electron_barrier_eV": 0.55, "hole_barrier_eV": 0.57, "interface_energy_J_per_m2": -0.06, "rough_electron_barriers_at_the_semiconductors_upper_and_lower_faces_from_the_field_in_its_middle_eV": [0.62, 0.49], "k_mesh": [4, 2, 1], "largest_force_eV_per_angstrom": 0.102, "relaxation_settled": true, "thickest_mixed_layer_angstrom": 2.0, "contact_atoms": 87, "contact_atoms_over_3.6_angstrom_from_the_semiconductors": 40, "structure_from_the_learned_potential": {"lattice_angstrom": [[3.846, 5.44, 0.0], [-11.539, 5.44, 0.0], [-2.316, 1.134, 36.47]], "species": ["Ni", "Ni", "Ni", "Ni", "Ni", "Ni", "Ta", "Ta", "Ta", "Ta", "Ta", "Ta", "Ni", "Ni", "Ni", "Ni", "Ni", "Si", "Si", "Si", "Ni", "Ni", "Ni", "Ni", "Si", "Si", "Ni", "Ni", "Si", "Si", "Ni", "Ni", "Si", "Si", "Si", "Si", "Si", "Si", "Si", "Si", "Si", "Si", "Si", "Si", "Si", "Si", "Si", "Si", "Si", "Si", "Si", "Si", "Si", "Si", "Si", "Si", "Si", "Si", "Si", "Si", "Si", "Si", "Si", "Si", "Si", "Si", "Si", "Si", "Si", "Si", "Si", "Si", "Si", "Si", "Si", "Si", "Si", "Si", "Si", "Si", "Si", "Si", "Si", "Si", "Si", "Si", "Si", "Si", "Si", "Si", "Si", "Si", "Si", "Si", "Si", "Si", "Si", "Si", "Si", "Si", "Si", "Si", "Si", "Si", "Si", "Si", "Si", "Si", "Si", "Si", "Si", "Si", "Si", "Si", "Si", "Si", "Si", "Si", "Si", "Si", "Ni", "Ni", "Si", "Si", "Ni", "Si", "Ni", "Ni", "Ni", "Ni", "Ni", "Si", "Si", "Ni", "Si", "Si", "Si", "Ni", "Ni", "Ni", "Ni", "Ni", "Ta", "Ta", "Ta", "Ta", "Ta", "Ta", "Ni", "Ni", "Ni", "Ni", "Ni", "Ni", "Ni", "Ni", "Ni", "Ni", "Ni", "Ni", "Ta", "Ta", "Ta", "Ta", "Ta", "Ta", "Ni", "Ni", "Ni", "Ni", "Ni", "Ni", "Ni", "Ni", "Ni", "Ni", "Ni", "Ni", "Ta", "Ta", "Ta", "Ta", "Ta", "Ta", "Ni", "Ni", "Ni", "Ni", "Ni", "Ni"], "cartesian_positions_angstrom": [[-5.514, 7.665, -15.097], [-1.034, 6.674, -15.027], [-0.378, 0.467, -14.894], [-7.336, 5.003, -14.861], [-2.909, 4.023, -14.81], [1.544, 3.051, -14.689], [-3.149, 8.086, -13.983], [-2.432, 1.709, -13.898], [-4.87, 5.313, -13.867], [-9.29, 6.25, -13.816], [-7.622, 9.07, -13.8], [-0.54, 4.385, -13.722], [-5.175, 9.226, -13.233], [-4.62, 2.783, -13.213], [-2.462, 5.924, -13.166], [-6.646, 6.893, -13.158], [1.866, 4.848, -12.953], [-0.192, 0.879, -12.619], [-7.389, 4.96, -12.307], [-3.089, 3.925, -12.122], [1.36, 2.448, -11.957], [-4.386, 6.846, -11.736], [-1.244, 2.69, -11.65], [0.492, 6.621, -11.61], [-2.12, 7.59, -11.546], [-6.128, 8.389, -11.448], [-5.385, 4.403, -11.399], [-9.973, 5.278, -11.371], [-8.445, 9.334, -11.216], [0.408, 4.273, -11.206], [-7.991, 7.005, -11.12], [-1.621, 5.203, -10.992], [-7.292, 5.168, -9.876], [-9.8, 7.028, -9.833], [-3.809, 5.194, -9.854], [-1.812, 1.568, -9.724], [-5.694, 6.865, -9.699], [3.762, 5.386, -9.541], [-2.009, 6.747, -9.396], [0.114, 5.631, -9.327], [-7.699, 4.113, -7.782], [-9.629, 8.133, -7.721], [-3.861, 4.077, -7.749], [-5.743, 8.162, -7.722], [-1.903, 2.783, -7.718], [-7.687, 9.476, -7.654], [-5.799, 2.752, -7.595], [0.04, 4.096, -7.578], [-5.756, 6.809, -5.786], [-1.933, 6.779, -5.732], [-9.621, 6.784, -5.79], [-1.906, 1.395, -5.791], [-7.687, 5.448, -5.812], [-3.856, 5.424, -5.796], [-11.546, 5.43, -5.761], [0.025, 5.476, -5.712], [-7.693, 4.08, -3.846], [-3.846, 4.08, -3.846], [-7.693, 9.519, -3.846], [0.0, 4.08, -3.846], [-5.77, 8.159, -3.846], [-5.77, 2.72, -3.846], [-9.616, 8.159, -3.846], [-1.923, 2.72, -3.846], [-5.77, 6.8, -1.923], [-1.923, 6.8, -1.923], [-9.616, 6.8, -1.923], [-1.923, 1.36, -1.923], [-7.693, 5.44, -1.923], [-3.846, 5.44, -1.923], [-11.539, 5.44, -1.923], [0.0, 5.44, -1.923], [-7.693, 4.08, 0.0], [-3.846, 4.08, 0.0], [-7.693, 9.519, 0.0], [0.0, 4.08, 0.0], [-5.77, 8.159, 0.0], [-5.77, 2.72, 0.0], [-9.616, 8.159, 0.0], [-1.923, 2.72, 0.0], [-5.77, 6.8, 1.923], [-1.923, 6.8, 1.923], [-9.616, 6.8, 1.923], [-1.923, 1.36, 1.923], [-7.693, 5.44, 1.923], [-3.846, 5.44, 1.923], [-11.539, 5.44, 1.923], [0.0, 5.44, 1.923], [-7.693, 4.08, 3.846], [-3.846, 4.08, 3.846], [-7.693, 9.519, 3.846], [0.0, 4.08, 3.846], [-5.77, 8.159, 3.846], [-5.77, 2.72, 3.846], [-9.616, 8.159, 3.846], [-1.923, 2.72, 3.846], [-5.762, 6.778, 5.754], [-1.909, 6.777, 5.751], [-9.635, 6.829, 5.778], [-1.934, 1.359, 5.797], [-7.71, 5.466, 5.748], [-3.831, 5.424, 5.766], [-11.545, 5.458, 5.752], [-0.006, 5.41, 5.838], [-7.697, 4.036, 7.599], [-7.703, 9.487, 7.624], [1.882, 2.776, 7.695], [-3.813, 4.066, 7.691], [-5.778, 8.137, 7.662], [-5.744, 2.713, 7.649], [-1.92, 2.669, 7.772], [-0.053, 4.119, 7.868], [-11.306, 5.369, 9.519], [-3.827, 5.484, 9.566], [-9.609, 6.935, 9.646], [-5.77, 6.834, 9.619], [-7.438, 5.054, 9.657], [-1.998, 1.335, 9.751], [-1.98, 7.045, 9.714], [-0.107, 5.36, 9.986], [-6.061, 3.535, 10.918], [-7.795, 6.874, 10.919], [-6.758, 9.443, 11.348], [-1.428, 3.048, 11.377], [-2.135, 5.271, 11.26], [-3.957, 4.042, 11.528], [-0.54, 0.783, 11.472], [1.205, 2.468, 11.616], [-0.46, 7.226, 11.555], [-8.205, 4.424, 11.704], [-5.506, 7.641, 11.763], [2.272, 4.335, 12.06], [-6.157, 5.548, 12.18], [-0.006, 4.625, 12.279], [-3.359, 7.87, 12.568], [-9.374, 6.211, 12.703], [1.306, 6.476, 12.853], [-7.862, 8.108, 12.945], [-3.886, 5.779, 13.115], [-5.323, 3.516, 13.358], [-0.72, 2.385, 13.411], [-5.94, 9.526, 13.534], [-1.228, 6.395, 13.942], [-2.832, 3.644, 14.021], [3.575, 5.43, 14.119], [1.537, 3.03, 14.264], [-7.453, 4.713, 14.272], [-5.646, 7.204, 14.299], [-3.151, 7.707, 14.974], [-0.485, 4.243, 15.063], [-9.408, 6.06, 15.122], [-2.445, 1.261, 15.104], [-4.855, 4.98, 15.306], [-7.537, 8.566, 15.334], [-4.545, 2.591, 15.812], [2.009, 4.556, 16.176], [-5.117, 9.078, 15.99], [-2.484, 5.486, 16.009], [-0.043, 1.815, 15.904], [-7.014, 6.262, 16.225], [-7.144, 10.445, 16.98], [-4.552, 6.768, 17.016], [-0.096, 5.87, 16.973], [-9.12, 7.648, 17.036], [-6.518, 3.928, 16.964], [-2.073, 3.118, 16.9], [-1.472, 0.898, 17.943], [-6.614, 8.117, 17.88], [-2.096, 7.161, 17.951], [0.337, 3.497, 17.854], [-8.6, 5.279, 17.909], [-4.121, 4.355, 17.808], [-3.521, 2.12, 18.967], [-8.715, 9.414, 18.842], [-4.168, 8.46, 18.91], [-1.689, 4.813, 18.756], [-10.596, 6.684, 18.931], [-6.151, 5.714, 18.782], [-6.25, 9.808, 19.742], [-3.702, 6.093, 19.754], [0.766, 5.219, 19.783], [-8.157, 7.038, 19.737], [-5.586, 3.423, 19.782], [-1.123, 2.576, 19.809], [3.235, 5.71, 20.787], [-5.761, 7.436, 20.681], [-1.289, 6.459, 20.786], [1.314, 2.993, 20.785], [-7.624, 4.759, 20.763], [-3.14, 3.931, 20.79]]}, "structure_relaxed_in_r2scan": {"lattice_angstrom": [[3.846, 5.44, 0.0], [-11.539, 5.44, 0.0], [-2.303, 1.137, 36.508]], "species": ["Ni", "Ni", "Ni", "Ni", "Ni", "Ni", "Ta", "Ta", "Ta", "Ta", "Ta", "Ta", "Ni", "Ni", "Ni", "Ni", "Ni", "Si", "Si", "Si", "Ni", "Ni", "Ni", "Ni", "Si", "Si", "Ni", "Ni", "Si", "Si", "Ni", "Ni", "Si", "Si", "Si", "Si", "Si", "Si", "Si", "Si", "Si", "Si", "Si", "Si", "Si", "Si", "Si", "Si", "Si", "Si", "Si", "Si", "Si", "Si", "Si", "Si", "Si", "Si", "Si", "Si", "Si", "Si", "Si", "Si", "Si", "Si", "Si", "Si", "Si", "Si", "Si", "Si", "Si", "Si", "Si", "Si", "Si", "Si", "Si", "Si", "Si", "Si", "Si", "Si", "Si", "Si", "Si", "Si", "Si", "Si", "Si", "Si", "Si", "Si", "Si", "Si", "Si", "Si", "Si", "Si", "Si", "Si", "Si", "Si", "Si", "Si", "Si", "Si", "Si", "Si", "Si", "Si", "Si", "Si", "Si", "Si", "Si", "Si", "Si", "Si", "Ni", "Ni", "Si", "Si", "Ni", "Si", "Ni", "Ni", "Ni", "Ni", "Ni", "Si", "Si", "Ni", "Si", "Si", "Si", "Ni", "Ni", "Ni", "Ni", "Ni", "Ta", "Ta", "Ta", "Ta", "Ta", "Ta", "Ni", "Ni", "Ni", "Ni", "Ni", "Ni", "Ni", "Ni", "Ni", "Ni", "Ni", "Ni", "Ta", "Ta", "Ta", "Ta", "Ta", "Ta", "Ni", "Ni", "Ni", "Ni", "Ni", "Ni", "Ni", "Ni", "Ni", "Ni", "Ni", "Ni", "Ta", "Ta", "Ta", "Ta", "Ta", "Ta", "Ni", "Ni", "Ni", "Ni", "Ni", "Ni"], "cartesian_positions_angstrom": [[-5.496, 7.646, -15.085], [-1.028, 6.638, -14.981], [-0.372, 0.473, -14.913], [-7.336, 4.995, -14.863], [-2.942, 4.016, -14.868], [1.55, 3.047, -14.73], [-3.172, 8.057, -14.017], [-2.474, 1.69, -13.89], [-4.878, 5.318, -13.882], [-9.291, 6.265, -13.827], [-7.64, 9.084, -13.826], [-0.565, 4.289, -13.726], [-5.181, 9.246, -13.255], [-4.64, 2.793, -13.211], [-2.447, 5.899, -13.131], [-6.686, 6.898, -13.177], [1.838, 4.837, -12.956], [-0.175, 0.897, -12.679], [-7.381, 4.954, -12.302], [-3.1, 3.925, -12.118], [1.357, 2.434, -11.905], [-4.422, 6.861, -11.804], [-1.279, 2.64, -11.686], [0.463, 6.638, -11.584], [-2.142, 7.563, -11.55], [-6.152, 8.396, -11.475], [-5.38, 4.365, -11.386], [-9.974, 5.287, -11.384], [-8.435, 9.346, -11.235], [0.4, 4.263, -11.211], [-7.971, 6.998, -11.104], [-1.628, 5.178, -10.954], [-7.251, 5.163, -9.886], [-9.797, 7.012, -9.819], [-3.827, 5.218, -9.872], [-1.795, 1.583, -9.713], [-5.684, 6.901, -9.703], [3.757, 5.389, -9.544], [-1.964, 6.746, -9.389], [0.137, 5.617, -9.323], [-7.686, 4.132, -7.775], [-9.627, 8.107, -7.706], [-3.865, 4.096, -7.752], [-5.735, 8.176, -7.723], [-1.906, 2.782, -7.704], [-7.696, 9.469, -7.662], [-5.793, 2.757, -7.585], [0.044, 4.091, -7.57], [-5.75, 6.819, -5.787], [-1.93, 6.776, -5.731], [-9.623, 6.77, -5.775], [-1.904, 1.396, -5.785], [-7.677, 5.453, -5.803], [-3.858, 5.426, -5.79], [-11.551, 5.42, -5.764], [0.028, 5.476, -5.711], [-7.693, 4.08, -3.846], [-3.846, 4.08, -3.846], [-7.693, 9.519, -3.846], [0.0, 4.08, -3.846], [-5.77, 8.159, -3.846], [-5.77, 2.72, -3.846], [-9.616, 8.159, -3.846], [-1.923, 2.72, -3.846], [-5.77, 6.8, -1.923], [-1.923, 6.8, -1.923], [-9.616, 6.8, -1.923], [-1.923, 1.36, -1.923], [-7.693, 5.44, -1.923], [-3.846, 5.44, -1.923], [-11.539, 5.44, -1.923], [0.0, 5.44, -1.923], [-7.693, 4.08, 0.0], [-3.846, 4.08, 0.0], [-7.693, 9.519, 0.0], [0.0, 4.08, 0.0], [-5.77, 8.159, 0.0], [-5.77, 2.72, 0.0], [-9.616, 8.159, 0.0], [-1.923, 2.72, 0.0], [-5.77, 6.8, 1.923], [-1.923, 6.8, 1.923], [-9.616, 6.8, 1.923], [-1.923, 1.36, 1.923], [-7.693, 5.44, 1.923], [-3.846, 5.44, 1.923], [-11.539, 5.44, 1.923], [0.0, 5.44, 1.923], [-7.693, 4.08, 3.846], [-3.846, 4.08, 3.846], [-7.693, 9.519, 3.846], [0.0, 4.08, 3.846], [-5.77, 8.159, 3.846], [-5.77, 2.72, 3.846], [-9.616, 8.159, 3.846], [-1.923, 2.72, 3.846], [-5.768, 6.779, 5.754], [-1.916, 6.772, 5.743], [-9.643, 6.83, 5.778], [-1.935, 1.365, 5.792], [-7.715, 5.465, 5.746], [-3.84, 5.419, 5.771], [-11.551, 5.458, 5.749], [-0.006, 5.416, 5.823], [-7.712, 4.036, 7.59], [-7.717, 9.486, 7.613], [1.864, 2.777, 7.692], [-3.83, 4.059, 7.697], [-5.783, 8.137, 7.663], [-5.761, 2.693, 7.644], [-1.914, 2.676, 7.76], [-0.066, 4.143, 7.845], [-11.298, 5.35, 9.515], [-3.86, 5.454, 9.595], [-9.605, 6.903, 9.618], [-5.776, 6.828, 9.613], [-7.422, 5.075, 9.641], [-1.99, 1.325, 9.731], [-1.996, 7.078, 9.741], [-0.094, 5.359, 9.96], [-6.042, 3.568, 10.942], [-7.805, 6.874, 10.931], [-6.768, 9.436, 11.342], [-1.499, 3.038, 11.38], [-2.146, 5.305, 11.232], [-3.94, 4.039, 11.564], [-0.528, 0.803, 11.471], [1.234, 2.484, 11.596], [-0.41, 7.193, 11.547], [-8.183, 4.432, 11.706], [-5.482, 7.665, 11.755], [2.269, 4.349, 12.046], [-6.138, 5.577, 12.219], [-0.024, 4.624, 12.196], [-3.324, 7.848, 12.536], [-9.386, 6.226, 12.689], [1.336, 6.425, 12.891], [-7.862, 8.112, 12.941], [-3.834, 5.782, 13.155], [-5.326, 3.512, 13.356], [-0.696, 2.39, 13.401], [-5.93, 9.53, 13.504], [-1.205, 6.37, 13.933], [-2.805, 3.623, 13.993], [3.601, 5.425, 14.1], [1.554, 3.094, 14.252], [-7.45, 4.734, 14.262], [-5.612, 7.2, 14.294], [-3.125, 7.738, 14.981], [-0.504, 4.218, 15.086], [-9.395, 6.097, 15.088], [-2.421, 1.25, 15.119], [-4.881, 4.98, 15.308], [-7.518, 8.576, 15.323], [-4.526, 2.594, 15.811], [1.993, 4.54, 16.199], [-5.109, 9.07, 16.015], [-2.508, 5.484, 15.967], [-0.037, 1.805, 15.916], [-7.007, 6.278, 16.203], [-7.149, 10.446, 16.976], [-4.563, 6.749, 17.034], [-0.12, 5.874, 16.971], [-9.105, 7.663, 17.038], [-6.494, 3.957, 16.982], [-2.075, 3.139, 16.915], [-1.481, 0.897, 17.932], [-6.614, 8.097, 17.908], [-2.128, 7.148, 17.896], [0.338, 3.509, 17.856], [-8.592, 5.307, 17.893], [-4.089, 4.364, 17.86], [-3.537, 2.094, 18.955], [-8.708, 9.413, 18.832], [-4.166, 8.476, 18.883], [-1.655, 4.831, 18.799], [-10.594, 6.692, 18.902], [-6.144, 5.682, 18.841], [-6.246, 9.814, 19.736], [-3.669, 6.105, 19.781], [0.797, 5.22, 19.785], [-8.15, 7.032, 19.76], [-5.593, 3.377, 19.802], [-1.117, 2.569, 19.808], [3.255, 5.725, 20.77], [-5.758, 7.456, 20.662], [-1.269, 6.47, 20.814], [1.321, 2.983, 20.765], [-7.634, 4.737, 20.802], [-3.15, 3.909, 20.766]]}}, {"contact_face": "(101)", "contact_strains_percent": [5.3, -0.1], "area_angstrom2": 83.7, "formula": "Ni64Si104Ta24", "electron_barrier_eV": 0.42, "hole_barrier_eV": 0.7, "interface_energy_J_per_m2": -0.09, "k_mesh": [4, 4, 1], "largest_force_eV_per_angstrom": 0.084, "relaxation_settled": true, "thickest_mixed_layer_angstrom": 3.0, "contact_atoms": 88, "contact_atoms_over_3.6_angstrom_from_the_semiconductors": 37, "structure_from_the_learned_potential": {"lattice_angstrom": [[7.693, 5.44, 0.0], [-7.693, 5.44, 0.0], [0.524, -1.176, 36.932]], "species": ["Ni", "Ni", "Ni", "Ni", "Ni", "Ni", "Ta", "Ta", "Ta", "Ta", "Ta", "Ta", "Si", "Ni", "Ni", "Ni", "Ni", "Ni", "Ni", "Si", "Ni", "Si", "Ni", "Ni", "Si", "Si", "Ni", "Ni", "Si", "Si", "Si", "Ni", "Ni", "Ni", "Si", "Si", "Si", "Si", "Si", "Si", "Si", "Si", "Si", "Si", "Si", "Si", "Si", "Si", "Si", "Si", "Si", "Si", "Si", "Si", "Si", "Si", "Si", "Si", "Si", "Si", "Si", "Si", "Si", "Si", "Si", "Si", "Si", "Si", "Si", "Si", "Si", "Si", "Si", "Si", "Si", "Si", "Si", "Si", "Si", "Si", "Si", "Si", "Si", "Si", "Si", "Si", "Si", "Si", "Si", "Si", "Si", "Si", "Si", "Si", "Si", "Si", "Si", "Si", "Si", "Si", "Si", "Si", "Si", "Si", "Si", "Si", "Si", "Si", "Si", "Si", "Si", "Si", "Si", "Si", "Si", "Si", "Si", "Si", "Si", "Si", "Si", "Si", "Ni", "Ni", "Ni", "Ni", "Ni", "Si", "Si", "Si", "Si", "Ni", "Ni", "Si", "Si", "Ni", "Ni", "Si", "Ni", "Ni", "Ni", "Ni", "Ni", "Si", "Ta", "Ta", "Ta", "Ta", "Ta", "Ta", "Ni", "Ni", "Ni", "Ni", "Ni", "Ni", "Ni", "Ni", "Ni", "Ni", "Ni", "Ni", "Ta", "Ta", "Ta", "Ta", "Ta", "Ta", "Ni", "Ni", "Ni", "Ni", "Ni", "Ni", "Ni", "Ni", "Ni", "Ni", "Ni", "Ni", "Ta", "Ta", "Ta", "Ta", "Ta", "Ta", "Ni", "Ni", "Ni", "Ni", "Ni", "Ni"], "cartesian_positions_angstrom": [[0.946, 9.311, -15.516], [-1.597, 7.676, -15.389], [-0.57, 3.098, -15.317], [4.858, 6.872, -15.356], [2.16, 4.87, -15.302], [-4.382, 5.856, -15.114], [6.378, 4.604, -14.502], [-0.202, 5.495, -14.151], [3.516, 2.935, -14.126], [2.451, 7.246, -14.134], [0.868, 1.204, -14.06], [-2.864, 3.897, -14.017], [-1.737, 1.408, -13.331], [4.133, 5.346, -13.54], [0.057, 7.982, -13.443], [-2.416, 6.518, -13.459], [-5.865, 4.299, -13.381], [-0.427, 3.238, -12.953], [1.846, 4.777, -12.897], [-4.46, 5.929, -12.815], [-2.128, 8.908, -12.482], [-0.212, 10.198, -12.145], [1.975, 2.462, -11.991], [-4.102, 3.79, -11.723], [-1.038, 7.112, -11.741], [1.576, 8.145, -11.678], [-1.814, 4.959, -11.518], [3.297, 6.646, -11.601], [3.622, 4.119, -11.565], [-2.216, 2.714, -11.374], [0.504, 4.029, -11.19], [-3.514, 7.221, -11.114], [-0.167, 1.599, -11.101], [-5.916, 5.314, -11.082], [-3.826, 5.172, -9.929], [1.995, 1.741, -9.856], [0.006, 10.712, -9.699], [1.893, 6.845, -9.661], [3.856, 5.436, -9.606], [-1.93, 6.765, -9.573], [5.816, 6.74, -9.501], [-0.0, 5.421, -9.438], [-3.828, 4.133, -7.774], [1.939, 2.703, -7.711], [0.012, 9.495, -7.707], [1.962, 8.188, -7.735], [-1.933, 8.169, -7.672], [-1.934, 2.728, -7.648], [3.832, 4.087, -7.681], [0.01, 4.032, -7.582], [1.936, 6.826, -5.792], [-1.918, 6.797, -5.759], [-1.935, 1.355, -5.751], [1.935, 1.344, -5.786], [-3.836, 5.434, -5.795], [-0.005, 0.004, -5.784], [0.016, 5.459, -5.735], [3.839, 5.443, -5.76], [-3.846, 4.08, -3.846], [0.0, 9.519, -3.846], [0.0, 4.08, -3.846], [3.846, 4.08, -3.846], [-1.923, 8.159, -3.846], [1.923, 2.72, -3.846], [1.923, 8.159, -3.846], [-1.923, 2.72, -3.846], [-1.923, 6.8, -1.923], [1.923, 1.36, -1.923], [1.923, 6.8, -1.923], [-1.923, 1.36, -1.923], [-7.693, 5.44, -1.923], [3.846, 5.44, -1.923], [-3.846, 5.44, -1.923], [0.0, 5.44, -1.923], [0.0, 9.519, 0.0], [3.846, 4.08, 0.0], [-3.846, 4.08, 0.0], [0.0, 4.08, 0.0], [1.923, 2.72, 0.0], [-1.923, 2.72, 0.0], [-1.923, 8.159, 0.0], [1.923, 8.159, 0.0], [1.923, 1.36, 1.923], [-1.923, 1.36, 1.923], [-1.923, 6.8, 1.923], [1.923, 6.8, 1.923], [3.846, 5.44, 1.923], [0.0, 5.44, 1.923], [-7.693, 5.44, 1.923], [-3.846, 5.44, 1.923], [3.846, 4.08, 3.846], [0.0, 4.08, 3.846], [0.0, 9.519, 3.846], [-3.846, 4.08, 3.846], [-1.923, 2.72, 3.846], [1.923, 8.159, 3.846], [1.923, 2.72, 3.846], [-1.923, 8.159, 3.846], [-1.914, 1.395, 5.815], [1.914, 6.811, 5.794], [1.917, 1.326, 5.727], [-1.931, 6.772, 5.758], [-0.007, 5.438, 5.764], [-3.852, 5.412, 5.802], [3.862, 5.481, 5.727], [-0.02, -0.011, 5.78], [1.919, 2.792, 7.545], [3.891, 4.036, 7.558], [-0.032, 4.088, 7.684], [-0.032, 9.516, 7.716], [1.908, 8.187, 7.73], [-3.838, 4.076, 7.767], [-1.906, 8.103, 7.693], [-1.937, 2.704, 7.801], [1.887, 1.411, 9.368], [3.813, 5.332, 9.448], [-0.066, 0.079, 9.587], [0.013, 5.381, 9.644], [1.917, 6.837, 9.675], [-3.876, 5.424, 9.723], [-1.918, 7.044, 9.799], [-1.958, 1.528, 9.897], [-1.941, 5.11, 10.977], [1.887, 4.919, 11.132], [3.824, 6.603, 11.234], [-5.626, 5.702, 11.265], [-1.595, 8.626, 11.381], [4.052, 4.045, 11.46], [2.037, 2.584, 11.458], [-0.17, 3.857, 11.561], [0.094, 10.071, 11.768], [-3.522, 7.112, 11.677], [-2.138, 2.716, 11.885], [1.881, 7.493, 11.931], [-3.716, 4.582, 12.309], [0.136, 1.516, 12.453], [5.692, 5.451, 12.522], [-1.273, 6.618, 12.542], [-5.714, 4.114, 13.108], [0.068, 8.184, 13.128], [3.292, 5.246, 13.249], [1.184, 3.653, 13.301], [-2.953, 6.159, 13.874], [-1.571, 1.656, 13.994], [3.647, 7.728, 13.923], [-5.304, 6.785, 13.923], [-2.692, 8.691, 13.978], [-1.384, 4.229, 13.946], [1.088, 6.004, 14.026], [-0.101, 10.411, 14.368], [-4.076, 4.515, 15.019], [4.95, 5.534, 15.112], [0.272, 2.226, 15.088], [-1.039, 6.818, 15.074], [2.719, 3.813, 15.134], [1.307, 8.447, 15.251], [-3.63, 7.194, 15.941], [0.314, 4.605, 15.943], [-1.19, 9.018, 16.161], [2.698, 6.281, 15.946], [-6.062, 5.562, 16.076], [-2.354, 2.697, 15.993], [0.442, 6.916, 17.046], [4.244, 4.168, 17.063], [3.024, 8.696, 17.016], [6.818, 6.101, 16.918], [-2.154, 5.167, 16.81], [1.794, 2.447, 17.005], [1.878, 4.904, 18.003], [-2.108, 7.488, 17.961], [4.408, 6.614, 17.864], [0.678, 9.434, 17.851], [-0.572, 3.104, 17.786], [-4.404, 5.821, 17.954], [3.28, 2.808, 19.046], [-0.596, 5.445, 18.925], [5.962, 4.607, 18.869], [2.12, 7.33, 18.977], [0.852, 1.005, 18.784], [-2.923, 3.735, 18.783], [-0.312, 7.961, 19.68], [3.57, 5.263, 19.871], [-5.356, 4.332, 19.814], [-1.576, 1.68, 19.695], [-2.884, 6.119, 19.912], [0.926, 3.415, 19.851], [1.219, 5.752, 20.844], [-2.659, 8.598, 20.811], [3.921, 7.746, 20.852], [0.07, 10.444, 20.635], [-1.511, 4.023, 20.94], [-5.33, 6.682, 20.87]]}, "structure_relaxed_in_r2scan": {"lattice_angstrom": [[7.693, 5.44, 0.0], [-7.693, 5.44, 0.0], [0.503, -1.186, 36.926]], "species": ["Ni", "Ni", "Ni", "Ni", "Ni", "Ni", "Ta", "Ta", "Ta", "Ta", "Ta", "Ta", "Si", "Ni", "Ni", "Ni", "Ni", "Ni", "Ni", "Si", "Ni", "Si", "Ni", "Ni", "Si", "Si", "Ni", "Ni", "Si", "Si", "Si", "Ni", "Ni", "Ni", "Si", "Si", "Si", "Si", "Si", "Si", "Si", "Si", "Si", "Si", "Si", "Si", "Si", "Si", "Si", "Si", "Si", "Si", "Si", "Si", "Si", "Si", "Si", "Si", "Si", "Si", "Si", "Si", "Si", "Si", "Si", "Si", "Si", "Si", "Si", "Si", "Si", "Si", "Si", "Si", "Si", "Si", "Si", "Si", "Si", "Si", "Si", "Si", "Si", "Si", "Si", "Si", "Si", "Si", "Si", "Si", "Si", "Si", "Si", "Si", "Si", "Si", "Si", "Si", "Si", "Si", "Si", "Si", "Si", "Si", "Si", "Si", "Si", "Si", "Si", "Si", "Si", "Si", "Si", "Si", "Si", "Si", "Si", "Si", "Si", "Si", "Si", "Si", "Ni", "Ni", "Ni", "Ni", "Ni", "Si", "Si", "Si", "Si", "Ni", "Ni", "Si", "Si", "Ni", "Ni", "Si", "Ni", "Ni", "Ni", "Ni", "Ni", "Si", "Ta", "Ta", "Ta", "Ta", "Ta", "Ta", "Ni", "Ni", "Ni", "Ni", "Ni", "Ni", "Ni", "Ni", "Ni", "Ni", "Ni", "Ni", "Ta", "Ta", "Ta", "Ta", "Ta", "Ta", "Ni", "Ni", "Ni", "Ni", "Ni", "Ni", "Ni", "Ni", "Ni", "Ni", "Ni", "Ni", "Ta", "Ta", "Ta", "Ta", "Ta", "Ta", "Ni", "Ni", "Ni", "Ni", "Ni", "Ni"], "cartesian_positions_angstrom": [[0.998, 9.368, -15.505], [-1.672, 7.704, -15.356], [-0.538, 3.094, -15.322], [4.895, 6.878, -15.303], [2.173, 4.915, -15.294], [-4.347, 5.849, -15.141], [6.399, 4.608, -14.502], [-0.184, 5.524, -14.17], [3.51, 2.952, -14.133], [2.482, 7.268, -14.137], [0.868, 1.228, -14.105], [-2.84, 3.908, -14.015], [-1.691, 1.38, -13.27], [4.158, 5.352, -13.531], [0.013, 7.994, -13.468], [-2.419, 6.507, -13.443], [-5.925, 4.305, -13.315], [-0.463, 3.279, -12.959], [1.851, 4.797, -12.883], [-4.486, 5.937, -12.847], [-2.126, 8.923, -12.481], [-0.176, 10.169, -12.075], [1.975, 2.482, -12.01], [-4.159, 3.712, -11.734], [-1.065, 7.139, -11.724], [1.508, 8.026, -11.724], [-1.868, 4.964, -11.502], [3.237, 6.583, -11.602], [3.633, 4.118, -11.566], [-2.239, 2.718, -11.367], [0.504, 3.994, -11.177], [-3.522, 7.173, -11.138], [-0.218, 1.565, -11.169], [-5.845, 5.391, -11.056], [-3.802, 5.13, -9.955], [1.893, 1.806, -9.872], [0.041, 10.727, -9.686], [1.89, 6.841, -9.668], [3.885, 5.436, -9.613], [-1.942, 6.726, -9.556], [5.834, 6.755, -9.501], [0.01, 5.406, -9.44], [-3.823, 4.119, -7.777], [1.934, 2.705, -7.704], [0.01, 9.49, -7.699], [1.958, 8.18, -7.736], [-1.933, 8.163, -7.677], [-1.927, 2.722, -7.64], [3.831, 4.088, -7.691], [0.009, 4.034, -7.571], [1.938, 6.821, -5.792], [-1.926, 6.799, -5.761], [-1.934, 1.351, -5.746], [1.935, 1.339, -5.783], [-3.836, 5.428, -5.801], [-0.005, 0.0, -5.784], [0.013, 5.464, -5.732], [3.841, 5.438, -5.763], [-3.846, 4.08, -3.846], [0.0, 9.519, -3.846], [0.0, 4.08, -3.846], [3.846, 4.08, -3.846], [-1.923, 8.159, -3.846], [1.923, 2.72, -3.846], [1.923, 8.159, -3.846], [-1.923, 2.72, -3.846], [-1.923, 6.8, -1.923], [1.923, 1.36, -1.923], [1.923, 6.8, -1.923], [-1.923, 1.36, -1.923], [-7.693, 5.44, -1.923], [3.846, 5.44, -1.923], [-3.846, 5.44, -1.923], [0.0, 5.44, -1.923], [0.0, 9.519, 0.0], [3.846, 4.08, 0.0], [-3.846, 4.08, 0.0], [0.0, 4.08, 0.0], [1.923, 2.72, 0.0], [-1.923, 2.72, 0.0], [-1.923, 8.159, 0.0], [1.923, 8.159, 0.0], [1.923, 1.36, 1.923], [-1.923, 1.36, 1.923], [-1.923, 6.8, 1.923], [1.923, 6.8, 1.923], [3.846, 5.44, 1.923], [0.0, 5.44, 1.923], [-7.693, 5.44, 1.923], [-3.846, 5.44, 1.923], [3.846, 4.08, 3.846], [0.0, 4.08, 3.846], [0.0, 9.519, 3.846], [-3.846, 4.08, 3.846], [-1.923, 2.72, 3.846], [1.923, 8.159, 3.846], [1.923, 2.72, 3.846], [-1.923, 8.159, 3.846], [-1.912, 1.394, 5.812], [1.917, 6.812, 5.798], [1.917, 1.323, 5.728], [-1.93, 6.775, 5.763], [-0.004, 5.44, 5.765], [-3.85, 5.41, 5.803], [3.864, 5.486, 5.719], [-0.018, -0.01, 5.776], [1.917, 2.804, 7.535], [3.887, 4.048, 7.551], [-0.043, 4.09, 7.688], [-0.013, 9.519, 7.71], [1.92, 8.178, 7.741], [-3.834, 4.08, 7.773], [-1.904, 8.115, 7.693], [-1.94, 2.688, 7.811], [1.916, 1.433, 9.372], [3.795, 5.348, 9.441], [-0.033, 0.08, 9.571], [-0.006, 5.372, 9.651], [1.907, 6.842, 9.697], [-3.851, 5.444, 9.715], [-1.898, 7.064, 9.803], [-1.931, 1.516, 9.909], [-1.95, 5.154, 11.011], [1.894, 4.902, 11.094], [3.842, 6.612, 11.233], [-5.621, 5.704, 11.267], [-1.589, 8.65, 11.382], [4.069, 4.083, 11.451], [2.048, 2.59, 11.474], [-0.175, 3.875, 11.558], [0.074, 10.112, 11.78], [-3.523, 7.146, 11.646], [-2.126, 2.717, 11.876], [1.887, 7.469, 11.972], [-3.732, 4.531, 12.268], [0.119, 1.538, 12.47], [5.684, 5.448, 12.582], [-1.232, 6.626, 12.551], [-5.713, 4.122, 13.121], [0.076, 8.194, 13.13], [3.281, 5.255, 13.243], [1.181, 3.639, 13.292], [-2.965, 6.152, 13.797], [-1.557, 1.675, 14.021], [3.663, 7.718, 13.918], [-5.307, 6.772, 13.912], [-2.706, 8.701, 13.968], [-1.396, 4.221, 13.927], [1.08, 5.988, 14.054], [-0.097, 10.409, 14.388], [-4.057, 4.532, 15.021], [4.95, 5.549, 15.122], [0.291, 2.214, 15.111], [-1.081, 6.806, 15.089], [2.709, 3.797, 15.114], [1.309, 8.421, 15.261], [-3.63, 7.186, 15.922], [0.282, 4.588, 15.962], [-1.201, 9.02, 16.11], [2.725, 6.295, 15.96], [-6.064, 5.55, 16.052], [-2.362, 2.691, 16.022], [0.456, 6.898, 17.041], [4.251, 4.166, 17.051], [3.025, 8.698, 17.012], [6.827, 6.086, 16.935], [-2.143, 5.155, 16.801], [1.804, 2.431, 17.015], [1.904, 4.889, 17.992], [-2.054, 7.486, 17.907], [4.427, 6.62, 17.858], [0.643, 9.441, 17.855], [-0.598, 3.076, 17.79], [-4.417, 5.785, 17.923], [3.318, 2.812, 19.014], [-0.592, 5.441, 18.899], [5.919, 4.621, 18.892], [2.126, 7.329, 18.966], [0.826, 1.029, 18.814], [-2.943, 3.742, 18.807], [-0.307, 7.942, 19.694], [3.565, 5.276, 19.878], [-5.375, 4.351, 19.801], [-1.588, 1.692, 19.71], [-2.889, 6.144, 19.871], [0.935, 3.43, 19.848], [1.178, 5.777, 20.847], [-2.674, 8.592, 20.832], [3.911, 7.728, 20.855], [0.036, 10.406, 20.595], [-1.487, 4.031, 20.945], [-5.298, 6.719, 20.86]]}}], "notes_on_the_results": {"notes": ["in all of its cells the two crystals have mixed, so the interface isn't abrupt: the barrier there is that of the mixed layer found, and not of the contact's own crystal and face, and the interface energy includes the heat of that reaction, as far as this thin cell and short search let it go", "the search could add or remove atoms at the chemical potentials given, as if from a reservoir, and the interface energy includes what that gained; had the two crystals been their only source, with pure elements left over, the same cells would give 0.20 J/m², or less if those elements reacted in turn"]}, "run_times": ["structure search with the learned potential PET-MAD, 9 runs (145 to 207 atoms): 835 to 1,736 s each on 16 vCPUs (AMD EPYC).", "r²SCAN relaxation in our DFT code, 3 runs (145 to 192 atoms): 219 to 341 s each on 16 vCPUs (Intel Xeon).", "r²SCAN single point in our DFT code (145 atoms): 774 s on 16 vCPUs (AMD EPYC).", "r²SCAN single point in our DFT code, 2 runs (190 to 192 atoms): 282 to 666 s each on 16 vCPUs (AMD EPYC)."]}